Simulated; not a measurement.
{"material": "amorphous SiO₂/largely crystalline HfO₂ with an oxide layer of 75% Ga and 25% Ba", "family": "dipole layers between amorphous silica and largely crystalline hafnia", "design": {"dopant": "Ga", "codopant": "Ba", "share": 25}, "added_cations_1e14_per_cm2": {"Ba": 1.81, "Ga": 5.44}, "method": "Learned potentials made this structure. NEP89 quenched the two films, and PET-MAD relaxed them, and then, with every mass set to 25 u, melted the middle of the stack at 5000 K, held it at 3200 K for 4.5 ps, cooled it to 1400 K in 9 ps and then to 100 K, and relaxed it. r²SCAN at 500 eV (PAW, Γ point, dipole correction) then relaxed it for up to 12 steps, towards 0.12 eV/Å. Atoms tagged 0 stayed where the potentials put them, and those tagged 2 moved as one body. The undoped stacks' and crystalline oxides' values were calculated beforehand in the DFT code, with the same PAW files. A threshold shift is the vacuum step of a blank, which is the same stack with a layer of HfO₂, less this stack's.", "check_against_measurements": "This method missed its check: for six elements, differences between mean shifts were 0.32 V off, where 0.25 was allowed and predicting no change gives 0.44. That supports a large change's direction, and not its size. The other quantities are unchecked. No measured shift was compared for Ba. No measured shift was compared for Ga.", "limits": "There is no silicon channel, gate metal or fixed charge, and the layer was put at the interface by hand. The potentials have no explicit long-range electrostatics. PET-MAD's energies favour large dipoles more than r²SCAN's do, so it probably exaggerates differences between layers. The slab's free faces can set its gap. The melt's height is fixed by an assumed volume for each oxide, which the added thickness mostly repeats.", "note": "This is one small glass. Its step scatters from glass to glass by 0.6 to 1.2 V, depending on the layer, so only the mean of many is a prediction. A state's shares are as the DFT code divides it among the atoms, and another division would give other shares.", "zero_of_the_shifts": "The blank only adds HfO₂ to HfO₂, which should shift nothing, yet its vacuum step lies 0.26 ± 0.05 V from that of the stack with no layer, for an unknown cause. So the zero of these shifts is unsure by about that much, and those from the blank were mostly more negative than the measured ones.", "threshold_shift_of_all_cells_V": {"mean": -0.39, "standard_error": 0.079, "cells": 128, "mean_from_the_stack_with_no_layer": -0.126}, "r2SCAN": {"vacuum_step_hafnia_less_silica_eV": -0.833, "slab_gap_eV": 4.095, "highest_filled_state_shares": {"Si": 0.0, "O": 0.96, "Hf": 0.03, "Ga": 0.01, "Ba": 0.0}, "lowest_empty_state_shares": {"Si": 0.01, "O": 0.53, "Hf": 0.3, "Ga": 0.16, "Ba": 0.0}, "threshold_shift_V": -0.415, "largest_force_left_eV_per_angstrom": 0.066, "dopants": {"Ba": {"effective_coordination_number": 6.16, "oxygen_bond_angstrom": 2.725, "share_of_its_oxygens_on_Si": 0.85, "share_of_its_oxygens_on_Hf": 0.69}, "Ga": {"effective_coordination_number": 4.29, "oxygen_bond_angstrom": 1.88, "share_of_its_oxygens_on_Si": 0.22, "share_of_its_oxygens_on_Hf": 0.91}}, "Si_O_Si_bridges": 38, "oxygens_on_one_Si": 19, "O_O_bonds": 0}, "structure_from_the_learned_potentials": {"cell_angstrom": [10.5, 10.5, 29.0], "elements": "Si O O O O O O Si O Si O O Si O Si Si O O O O O O O Si O Si Si Si O Si O O Si O Si O O O Si Si O O O O O O Si Si O O O O O O Si Si O O O O O Si Si O O O O Si O Si O Si Hf O O Hf O O Hf Hf Hf O O Hf O O Hf O O O O O O Hf Hf O O Hf O O O O O O O O Hf O O Hf O O Hf Hf O O Hf O O O O O O Hf O Hf O O O Hf O O O Hf Hf Hf Hf O O O O O Hf Hf O O Ga O O O O Ga O Ba O O O Ga Ga O Ga Ga Ba", "tags": "1110101010101110100110010101011000111110100101100001110011010011010000012111122211122211212122121112111211122212212212112221211112122121212122221111111111111111111", "positions_angstrom": [[4.753, 10.104, 17.331], [1.61, 9.818, 12.256], [2.521, 4.771, 11.3], [4.388, 4.452, 6.262], [3.545, 6.205, 13.292], [7.135, 4.186, 6.194], [4.073, 3.512, 14.218], [8.097, 5.47, 6.57], [4.876, 2.001, 11.992], [2.338, 1.19, 6.006], [6.04, 1.117, 9.997], [5.652, 2.505, 7.639], [5.638, 7.246, 9.82], [3.697, 10.184, 10.829], [9.869, 5.11, 12.578], [0.326, 8.301, 8.631], [5.902, 8.606, 10.63], [5.387, 7.601, 8.239], [7.51, 8.94, 7.173], [6.449, 2.466, 14.115], [8.828, 1.687, 14.989], [2.685, 3.723, 7.974], [7.8, 0.941, 7.763], [1.58, 3.396, 11.369], [9.202, 10.196, 5.617], [4.899, 2.235, 13.647], [0.176, 9.542, 5.949], [3.361, 6.153, 11.657], [9.549, 5.746, 5.869], [4.486, 1.13, 10.665], [9.274, 5.826, 11.216], [5.148, 8.707, 5.977], [6.307, 1.23, 8.411], [0.181, 9.492, 7.563], [2.368, 9.159, 10.997], [4.062, 0.884, 14.13], [9.513, 8.011, 9.62], [7.21, 6.508, 9.938], [7.394, 4.889, 9.272], [5.132, 10.328, 6.234], [0.948, 10.308, 15.17], [1.743, 5.409, 6.034], [5.978, 4.854, 8.476], [4.688, 6.217, 10.643], [0.517, 6.892, 7.841], [3.59, 1.929, 9.587], [7.409, 6.663, 16.678], [0.481, 6.482, 6.267], [0.49, 7.967, 5.481], [2.345, 2.781, 5.548], [3.814, 0.568, 5.688], [1.478, 8.938, 9.618], [2.712, 7.599, 11.305], [0.128, 3.781, 12.0], [2.765, 4.144, 6.404], [6.256, 7.944, 6.909], [7.64, 3.705, 10.221], [8.739, 4.467, 13.578], [8.501, 5.274, 8.145], [7.024, 10.326, 12.518], [6.557, 0.323, 5.571], [7.849, 10.387, 6.502], [6.6, 8.866, 12.106], [8.031, 8.028, 11.918], [1.267, 0.123, 5.376], [1.209, 2.77, 9.873], [5.297, 0.058, 7.859], [2.272, 2.344, 8.719], [1.971, 1.234, 7.59], [5.749, 4.013, 7.085], [7.004, 6.656, 6.29], [8.637, 7.189, 10.704], [10.044, 2.173, 23.188], [7.148, 3.984, 19.916], [4.486, 5.673, 19.089], [1.269, 9.364, 19.506], [0.278, 7.175, 15.828], [3.646, 3.922, 23.615], [2.204, 7.42, 22.093], [4.794, 5.67, 23.181], [4.956, 4.465, 17.435], [8.571, 5.586, 16.262], [0.997, 1.997, 17.942], [10.042, 5.672, 23.197], [6.044, 5.671, 21.596], [6.086, 0.42, 23.562], [8.085, 3.525, 15.288], [1.985, 3.496, 19.903], [8.894, 7.423, 23.624], [4.884, 2.905, 18.847], [8.898, 0.429, 23.623], [4.054, 6.203, 16.514], [8.895, 3.921, 23.618], [4.793, 9.168, 23.187], [0.009, 2.72, 19.504], [0.794, 9.166, 21.612], [10.141, 7.874, 19.215], [8.843, 9.369, 18.608], [0.382, 6.233, 13.088], [0.837, 3.924, 23.561], [6.13, 0.476, 17.497], [1.603, 5.974, 18.04], [7.086, 7.466, 19.963], [3.322, 9.169, 21.799], [9.472, 10.269, 16.982], [2.023, 8.745, 17.684], [2.149, 0.695, 13.645], [8.573, 2.173, 21.799], [0.838, 0.422, 23.562], [7.459, 7.422, 22.09], [2.389, 0.483, 19.965], [3.646, 7.42, 23.614], [10.045, 9.172, 23.199], [3.265, 7.053, 18.194], [8.572, 9.174, 21.812], [3.318, 5.671, 21.798], [4.632, 7.472, 14.8], [0.8, 2.171, 21.606], [3.252, 3.452, 17.01], [7.318, 10.465, 19.728], [0.792, 5.675, 21.61], [3.324, 2.169, 21.805], [6.087, 3.927, 23.562], [6.863, 2.195, 18.68], [3.646, 0.418, 23.618], [2.992, 2.146, 18.691], [6.563, 5.843, 17.798], [10.203, 0.042, 19.534], [10.145, 4.685, 18.962], [7.46, 0.423, 22.095], [2.147, 7.46, 20.015], [8.571, 5.674, 21.809], [6.086, 7.417, 23.558], [10.439, 1.418, 16.203], [7.457, 3.924, 22.09], [0.082, 5.358, 16.765], [4.793, 2.17, 23.194], [1.438, 2.145, 14.938], [6.047, 2.177, 21.611], [6.671, 3.318, 16.911], [0.836, 7.423, 23.571], [6.047, 9.166, 21.605], [2.208, 3.92, 22.089], [2.209, 0.419, 22.091], [7.868, 8.104, 17.253], [5.624, 8.253, 13.25], [1.254, 8.709, 15.99], [1.542, 4.975, 15.336], [2.125, 2.177, 12.276], [4.688, 8.92, 18.602], [2.587, 8.013, 14.838], [1.676, 6.496, 14.289], [6.458, 6.832, 15.385], [7.286, 10.064, 15.154], [8.804, 2.17, 18.586], [3.524, 0.603, 17.469], [9.907, 3.486, 16.273], [0.539, 6.201, 19.655], [6.356, 5.687, 19.687], [4.826, 9.126, 16.025], [6.088, 9.03, 19.757], [2.609, 3.499, 15.282], [8.066, 2.045, 11.926]]}, "structure_after_r2SCAN": {"cell_angstrom": [10.5, 10.5, 29.0], "elements": "Si O O O O O O Si O Si O O Si O Si Si O O O O O O O Si O Si Si Si O Si O O Si O Si O O O Si Si O O O O O O Si Si O O O O O O Si Si O O O O O Si Si O O O O Si O Si O Si Hf O O Hf O O Hf Hf Hf O O Hf O O Hf O O O O O O Hf Hf O O Hf O O O O O O O O Hf O O Hf O O Hf Hf O O Hf O O O O O O Hf O Hf O O O Hf O O O Hf Hf Hf Hf O O O O O Hf Hf O O Ga O O O O Ga O Ba O O O Ga Ga O Ga Ga Ba", "tags": "1110101010101110100110010101011000111110100101100001110011010011010000012111122211122211212122121112111211122212212212112221211112122121212122221111111111111111111", "positions_angstrom": [[4.816, 10.033, 17.106], [1.596, 9.837, 12.168], [2.526, 4.771, 11.167], [4.388, 4.452, 6.262], [3.566, 6.127, 13.18], [7.135, 4.186, 6.194], [4.229, 3.525, 14.196], [8.097, 5.47, 6.57], [4.887, 2.043, 11.921], [2.338, 1.19, 6.006], [6.055, 1.098, 9.987], [5.652, 2.505, 7.639], [5.663, 7.236, 9.792], [3.726, 10.181, 10.811], [9.886, 5.109, 12.45], [0.326, 8.301, 8.631], [5.961, 8.625, 10.523], [5.387, 7.601, 8.239], [7.51, 8.94, 7.173], [6.562, 2.463, 13.946], [8.909, 1.624, 14.778], [2.685, 3.723, 7.974], [7.8, 0.941, 7.763], [1.608, 3.397, 11.307], [9.202, 10.196, 5.617], [4.999, 2.238, 13.56], [0.176, 9.542, 5.949], [3.371, 6.136, 11.563], [9.549, 5.746, 5.869], [4.503, 1.133, 10.636], [9.292, 5.79, 11.071], [5.148, 8.707, 5.977], [6.307, 1.23, 8.411], [0.181, 9.492, 7.563], [2.389, 9.16, 10.95], [4.158, 0.895, 14.048], [9.497, 8.043, 9.586], [7.215, 6.492, 9.915], [7.399, 4.869, 9.267], [5.132, 10.328, 6.234], [1.005, 10.289, 14.992], [1.743, 5.409, 6.034], [5.978, 4.854, 8.476], [4.71, 6.208, 10.589], [0.517, 6.892, 7.841], [3.594, 1.926, 9.566], [7.458, 6.598, 16.421], [0.481, 6.482, 6.267], [0.49, 7.967, 5.481], [2.345, 2.781, 5.548], [3.814, 0.568, 5.688], [1.503, 8.922, 9.579], [2.752, 7.607, 11.261], [0.162, 3.772, 11.932], [2.765, 4.144, 6.404], [6.256, 7.944, 6.909], [7.638, 3.657, 10.181], [8.747, 4.46, 13.412], [8.501, 5.274, 8.145], [7.055, 10.327, 12.409], [6.557, 0.323, 5.571], [7.849, 10.387, 6.502], [6.63, 8.87, 12.003], [8.049, 8.0, 11.877], [1.267, 0.123, 5.376], [1.183, 2.744, 9.839], [5.297, 0.058, 7.859], [2.272, 2.344, 8.719], [1.971, 1.234, 7.59], [5.749, 4.013, 7.085], [7.004, 6.656, 6.29], [8.646, 7.177, 10.65], [10.159, 2.087, 22.914], [7.26, 3.908, 19.648], [4.573, 5.594, 18.836], [1.366, 9.288, 19.253], [0.325, 7.149, 15.624], [3.762, 3.836, 23.341], [2.319, 7.334, 21.819], [4.91, 5.584, 22.907], [5.021, 4.361, 17.181], [8.638, 5.539, 16.027], [1.083, 1.906, 17.742], [10.158, 5.586, 22.923], [6.159, 5.585, 21.322], [6.201, 0.334, 23.289], [8.146, 3.465, 15.107], [2.056, 3.439, 19.656], [9.01, 7.337, 23.35], [4.975, 2.82, 18.596], [9.013, 0.343, 23.349], [4.105, 6.114, 16.267], [9.011, 3.835, 23.345], [4.908, 9.082, 22.913], [0.082, 2.652, 19.272], [0.909, 9.08, 21.338], [10.238, 7.765, 18.96], [8.934, 9.252, 18.389], [0.389, 6.259, 12.914], [0.952, 3.838, 23.288], [6.202, 0.388, 17.28], [1.686, 5.901, 17.783], [7.194, 7.397, 19.689], [3.437, 9.083, 21.525], [9.567, 10.15, 16.762], [2.13, 8.68, 17.448], [2.249, 0.683, 13.549], [8.689, 2.087, 21.526], [0.953, 0.336, 23.288], [7.575, 7.336, 21.816], [2.492, 0.394, 19.709], [3.761, 7.334, 23.34], [10.16, 9.086, 22.925], [3.356, 6.974, 17.94], [8.688, 9.088, 21.538], [3.433, 5.585, 21.524], [4.658, 7.398, 14.609], [0.916, 2.085, 21.332], [3.262, 3.417, 16.841], [7.416, 10.404, 19.488], [0.907, 5.589, 21.336], [3.44, 2.083, 21.531], [6.202, 3.841, 23.288], [6.958, 2.108, 18.468], [3.762, 0.332, 23.344], [3.078, 2.069, 18.463], [6.618, 5.765, 17.533], [10.286, -0.064, 19.29], [10.219, 4.609, 18.71], [7.576, 0.337, 21.821], [2.255, 7.377, 19.753], [8.687, 5.588, 21.535], [6.201, 7.331, 23.284], [10.488, 1.366, 16.031], [7.572, 3.838, 21.816], [0.126, 5.297, 16.554], [4.908, 2.084, 22.92], [1.517, 2.117, 14.804], [6.162, 2.091, 21.337], [6.752, 3.239, 16.698], [0.952, 7.337, 23.297], [6.162, 9.08, 21.331], [2.324, 3.834, 21.815], [2.325, 0.333, 21.817], [7.914, 8.031, 17.013], [5.62, 8.244, 13.086], [1.292, 8.69, 15.8], [1.556, 4.933, 15.105], [2.192, 2.2, 12.207], [4.752, 8.854, 18.378], [2.63, 8.015, 14.634], [1.664, 6.509, 14.143], [6.511, 6.749, 15.129], [7.418, 9.945, 15.004], [8.904, 2.087, 18.28], [3.596, 0.545, 17.219], [9.972, 3.434, 16.079], [0.649, 6.107, 19.394], [6.453, 5.612, 19.412], [4.896, 9.044, 15.821], [6.184, 8.962, 19.484], [2.66, 3.499, 15.1], [8.239, 1.966, 11.833]]}, "run_times": ["melt and quench of 2 cells with the learned potential PET-MAD, 64 runs (163 atoms): 2,168 to 7,586 s each on 4 vCPUs (AMD EPYC, Intel Xeon).", "r²SCAN relaxation, 128 runs (163 atoms): 116 to 710 s each on 16 vCPUs (AMD EPYC, Intel Xeon).", "HSE06 single point, 4 runs (163 atoms): 454 to 679 s each on 16 vCPUs (AMD EPYC)."]}